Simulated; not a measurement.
{"formula": "LaTaN3", "space_group": "P1", "property": "spin–orbit splittings at the band edges", "method": {"name": "r²SCAN with spin–orbit coupling", "program": "dft", "known_error": "In our tests on 11 semiconductors with no atom heavier than tellurium, r²SCAN's split-off energies were typically 5% under the measured ones (in Carrier and Wei, arXiv:cond-mat/0403409), while its gaps are usually too narrow, and its spin splittings have had only one test against measurement (Sakano et al., arXiv:1205.3005)."}, "notes": ["The bands, and so the gap, were made self-consistent with spin–orbit coupling, with no atom moved.", "Coordinates of k are in the reciprocal axes of the conventional cell.", "The remaining notes are on the crystal's structure and ground state.", "The gap in r²SCAN is typically 20 to 30% too narrow, by our tests."], "caution": "The crystal's structure or ground state is in some doubt; see the notes after the results.", "structure": {"cell": {"a": 3.853, "b": 5.928, "c": 6.028, "alpha": 95.41, "beta": 95.49, "gamma": 93.51}, "sites": [["La", "1a", 0, 0, 0], ["La", "1a", 0.0471, 0.4766, 0.4431], ["Ta", "1a", 0.4902, 0.4849, 0.9532], ["Ta", "1a", 0.5665, 0.9671, 0.4731], ["N", "1a", 0.079, 0.04, 0.4279], ["N", "1a", 0.5221, 0.7566, 0.1776], ["N", "1a", 0.5428, 0.2731, 0.1745], ["N", "1a", 0.5619, 0.7408, 0.6828], ["N", "1a", 0.6947, 0.2686, 0.7091], ["N", "1a", 0.9838, 0.392, 0.8422]], "relaxed_in": "r²SCAN", "starting_structure": "a calculated one from the Alexandria database"}, "values": {"r²SCAN_gap_without_the_coupling_eV": 1.75, "r²SCAN_gap_with_the_coupling_eV": 1.69, "valence_top_at": "near k = (0.36, 0.05, 0.11)", "conduction_bottom_at": "near k = (0.17, 0.08, 0.04)", "valence_spin_splitting_meV": 6, "conduction_spin_splitting_meV": 100}, "ground_state": {"method": "r²SCAN", "program": "dft", "energy_above_hull_meV_per_atom": 71, "magnetic_order": "none"}, "notes_on_the_results": {"notes": ["Without the coupling, neither edge is a threefold level that lies clear of the other bands, so no split-off energy is given.", "Spins at the valence edge: the band's two branches lie 5.7 meV apart. The edge is a valley away from the k-points at which time reversal makes them meet, so it has no linear coefficient.", "Spins at the conduction edge: the band's two branches lie 102 meV apart, with their spins roughly along [2 −2 −1]. The edge is a valley away from the k-points at which time reversal makes them meet, so it has no linear coefficient. Of such points the band comes nearest to the edge at the zone-boundary point k = (0.5, 0, 0), 178 meV higher, near which its branches part by 2αk, with α of 0.40 eV Å roughly along [3 2 3], 0.18 roughly along [2 −1 0], and next to nothing at right angles to both.", "The remaining notes are on the crystal's structure and ground state.", "Started from a learned potential's guess instead, DFT relaxes the crystal into another form, with space group P1 and 14.68 Å³ per atom, which is 7 meV per atom lower.", "Another structure of this formula, one from the Materials Project in space group P2_1/c, lies 11 meV per atom below the crystal."]}, "run_times": {"this_property": ["r²SCAN+SOC single point with band energies (10 atoms, 72 k-points, with a search for the band edges over many further k-points): 32 s on 16 vCPUs (Intel Xeon)."]}}